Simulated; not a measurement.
{"formula": "Ti5Si", "space_group": "R32", "property": "Bader charges", "method": {"name": "r²SCAN, with Bader's analysis of an all-electron density by linearised augmented plane waves (LAPW), on the structure that was relaxed by PAW", "program": "The DFT code, after a first analysis in the DFT code", "known_error": "LAPW is used since a first analysis by PAW showed a very flat density between the atoms. There a small change of the density can create, remove or multiply the electrons outside the atoms, and the DFT code warns that even a small error or strain can change an atom's charge by over 1 e. We give no figure for LAPW's own error, and these values are for one functional, one volume and one k-mesh, and for its default basis. A larger basis can still change or remove a faint maximum."}, "notes": ["Sites are numbered by element in the order of the structure's list, and are given only where an element's atoms differ by 0.05 e or more.", "A Bader charge is not an oxidation state: in a salt it's usually smaller, and in an alloy it also counts how the atoms share the space.", "Our own script averages the atoms' charges, and gives any maximum of the density on a bond between two like atoms of a non-metal or metalloid to those atoms.", "Electrons between the atoms, as in an electride, count as an atom's unless the density has a maximum there."], "structure": {"cell": {"a": 5.033, "c": 13.266}, "sites": [["Ti", "6c", 0, 0, 0.1511], ["Ti", "9d", 0.6038, 0, 0], ["Si", "3b", 0, 0, 0.5]], "relaxed_in": "r²SCAN", "starting_structure": "a calculated one from the Materials Project"}, "values": {"mean_charges_e": {"Ti": 0.39, "Si": -1.97}, "charges_of_unlike_sites_e": {"Ti1": 0.63, "Ti2": 0.24}, "mean_basin_volumes_Å3": {"Ti": 14.7, "Si": 23.3}}, "ground_state": {"method": "r²SCAN", "program": "dft", "energy_above_hull_meV_per_atom": 53, "magnetic_order": "none"}, "notes_on_the_results": {"notes": ["LAPW finds no maxima of the density that belong to no atom, but a small change of the density could create some.", "A run by PAW on the same build, with a cutoff of 700 eV, has no electrons outside the atoms, and the same charges within 0.01 e."]}, "run_times": {"this_property": ["r²SCAN single point with Bader charges (6 atoms, 1,024 k-points): 16 s on 4 vCPUs (AMD EPYC).", "r²SCAN all-electron LAPW single point with Bader charges (6 atoms, 1,024 k-points): 1.9 min on 4 vCPUs (Intel Xeon).", "r²SCAN single point with Bader charges (6 atoms, 1,024 k-points, 700 eV cutoff): 29 s on 4 vCPUs (Intel Xeon).", "Together these used 10 vCPU-minutes."]}}